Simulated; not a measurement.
{"formula": "Nd2TeS2", "space_group": "P-3m1", "property": "dielectric response", "method": {"name": "r²SCAN perturbation theory for the field, and r²SCAN+rVV10 finite displacements for the vibrations, at 0 K", "program": "our DFT code", "known_error": "In our tests against measurements, in r²SCAN, electronic permittivities of main-group and closed-shell compounds were typically 4% too high (65 crystals), and static ones under 20 were 4% off (85, mostly measured at room temperature), but no tested crystal had 4f in the core without being an oxide."}, "notes": ["The indices and the reflectance, at normal incidence, hold well below the gap and above the vibrations, and the polarisability is by Clausius and Mossotti's relation. A single permittivity is a mean over directions, and the single index and the reflectance follow from the mean electronic permittivity. The principal indices are listed lowest first, and the birefringence is their spread.", "Tensors have x along a and y in the plane of a and b, and a Born tensor is that of the atom at its site's listed position, with a row for each direction of the field.", "The listed frequencies are harmonic, at Γ and transverse, with each degenerate set given once. Stability away from Γ wasn't calculated.", "The values leave out spin–orbit coupling.", "The remaining notes are on the crystal's structure and ground state.", "Nd is calculated as trivalent, with its 4f electrons held in the core, so their moment and levels are left out. Its PAW file is pslibrary's, regenerated with an added f projector that was set by agreement with VASP.", "The gap in r²SCAN+rVV10 is typically 20 to 30% too narrow, by our tests.", "The ground state's values with spin–orbit coupling are our DFT code's without it, plus the changes that VASP finds in r²SCAN, since our DFT code can't add it with our PAW files that hold 4f electrons in the core."], "values": {"static_permittivity": 15.2, "electronic_permittivity": 7.08, "ionic_permittivity": 8.1, "refractive_index": 2.66, "principal_refractive_indices": [2.646, 2.669, 2.669], "birefringence": 0.023, "reflectance_below_the_gap": 0.206, "electronic_polarisability_Å3_per_formula_unit": 23.0, "static_permittivity_tensor": [[15.7, 0, 0], [0, 15.7, 0], [0, 0, 14.2]], "electronic_permittivity_tensor": [[7.12, 0, 0], [0, 7.12, 0], [0, 0, 7.0]], "born_charges_e": [{"site": "Nd", "mean": 4.03, "tensor": [[4.17, 0, 0], [0, 4.17, 0], [0, 0, 3.76]]}, {"site": "Te", "mean": -2.57, "tensor": [[-2.64, 0, 0], [0, -2.64, 0], [0, 0, -2.45]]}, {"site": "S", "mean": -2.74, "tensor": [[-2.85, 0, 0], [0, -2.85, 0], [0, 0, -2.54]]}], "infrared_active_frequencies_cm-1": [89, 117, 232, 246], "permittivity_that_each_adds": [3.08, 1.38, 1.02, 2.62], "other_optical_frequencies_cm-1": [76, 134, 249, 275], "highest_polar_longitudinal_frequency_cm-1": 310}, "structure": {"cell": {"a": 4.629, "c": 7.744}, "sites": [["Nd", "2d", "1/3", "2/3", 0.2662], ["Te", "1a", 0, 0, 0], ["S", "2d", "1/3", "2/3", 0.6353]], "relaxed_in": "r²SCAN+rVV10", "starting_structure": "a measured one from the Crystallography Open Database"}, "ground_state": {"method": "r²SCAN+rVV10", "program": "our DFT code", "energy_above_hull_meV_per_atom": 2, "magnetic_order_without_4f_moments": "none"}, "notes_on_the_results": {"notes": ["Of the 8.10 that the ions add to the mean permittivity, 3.08 comes from the vibration at 89 cm⁻¹ (kinetic energy 73% Te and 24% Nd), 2.62 from that at 246 cm⁻¹ (84% S and 16% Nd) and 1.38 from that at 117 cm⁻¹ (70% Te and 30% Nd). The polar vibrations' mean frequency, weighted by what each adds and taken over inverse squares, is 121 cm⁻¹.", "The lowest optical vibration's kinetic energy is 91% Nd, and the highest one's 91% S.", "The structure's symmetry forbids piezoelectricity."]}, "run_times": {"this_property": ["Our DFT code, r²SCAN+rVV10 finite-difference Γ-point phonons with their ground state (5 atoms, 144 k-points): 49 s on 16 vCPUs (AMD EPYC).", "Our DFT code, r²SCAN DFPT permittivity and Born charges with their ground state (5 atoms, 144 k-points, 144-point k-mesh for the field's response in a reduced basis, 864-point k-mesh for the sum of the electric susceptibility): 1.8 min on 4 vCPUs (AMD EPYC).", "Together these used 20 vCPU-minutes."]}}